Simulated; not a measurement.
{"formula": "ScSnSe3", "space_group": "Cmc2_1", "property": "plasma frequency and Fermi velocity", "method": {"name": "r²SCAN+rVV10", "program": "The DFT code and BoltzTraP2 26.3.1", "known_error": "In our tests on 28 metals, its plasma frequencies missed the measured ones by 13% in the median and were mostly too high, most of all in the magnets Fe and FeSn, at 1.7 and 2.6 times the measured."}, "notes": ["BoltzTraP2 interpolated the bands from 390 irreducible k-points. The sums over the Fermi surface are at 300 K, without spin–orbit coupling. The plasma frequency is Drude's, unscreened. All electrons are taken to have one mean free path λ, which isn't calculated. Correlations that make electrons heavier are left out."], "structure": {"cell": {"a": 3.895, "b": 19.248, "c": 6.895}, "sites": [["Sc", "4a", 0, 0.1676, 0], ["Sn", "4a", 0, 0.3553, 0.0091], ["Se", "4a", 0, 0.0778, 0.6941], ["Se", "4a", 0, 0.2522, 0.3225], ["Se", "4a", 0, 0.4088, 0.6537]], "relaxed_in": "r²SCAN+rVV10", "starting_structure": "a calculated one from the Alexandria database"}, "values": {"plasma_frequency_eV": 2.49, "rms_fermi_velocity_1e5_m_per_s": 5.84, "resistivity_times_mean_free_path_1e-16_ohm_m2": 46.9, "lowest_plasma_frequency_eV": 0.45, "highest_plasma_frequency_eV": 3.52, "resistivity_times_mean_free_path_along_best_axis_1e-16_ohm_m2": 24.6, "resistivity_times_mean_free_path_along_worst_axis_1e-16_ohm_m2": null}, "ground_state": {"method": "r²SCAN+rVV10", "program": "dft", "energy_above_hull_meV_per_atom": 76, "magnetic_order": "none"}, "notes_on_the_results": {"notes": ["The plasma frequency is 3.52 eV along c, 2.47 along a and 0.45 along b, with a root mean square of 2.49. On their own k-mesh, these sums have 0.18 states per eV and atom at the Fermi level.", "The resistivity times λ is 24.6 × 10⁻¹⁶ Ω m² along c, 44.4 along a and 1200 along b, with a harmonic mean of 46.9. A product of over 999 isn't given as a value, since it is only rough, and the k-mesh's noise can make it far too low."]}, "run_times": {"this_property": ["r²SCAN+rVV10 single point with band energies, 5 runs (10 atoms, 200 k-points): from 11 s (bands at 62 k-points) to 44 s (bands at 320 k-points) on 16 vCPUs (AMD EPYC), summing to 2.4 min.", "BoltzTraP2, band interpolation and Boltzmann transport, 3 runs (10 atoms, 2 bands): from 3 s (62 irreducible k-points) to 4 s (390 irreducible k-points) on 4 vCPUs (Intel Xeon), summing to 10 s.", "Together these used 40 vCPU-minutes."]}}